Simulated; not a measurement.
{"formula": "Ag2HgSiSeS3", "space_group": "Cm", "property": "Bader charges", "method": {"name": "r²SCAN, with Bader's analysis of the density", "program": "our DFT code", "known_error": "In our tests on over 100 crystals, our DFT code's and VASP's mean charges of an element differed by 0.01 e in the median, and by about 0.3 e at most, in perchlorates, where our DFT code's match a calculation with all the electrons."}, "notes": ["A Bader charge is not an oxidation state: in a salt it's usually smaller, and in an alloy it also counts how the atoms share the space.", "Our own script averages the atoms' charges, and gives any maximum of the density on a bond between two like atoms of a non-metal or metalloid to those atoms.", "The values leave out spin–orbit coupling.", "The remaining notes are on the crystal's structure and ground state.", "r²SCAN puts Cu's and Ag's filled d levels too high, so such a compound's gap is typically 0.6 to 1.1 eV too narrow, and can close."], "values": {"mean_charges_e": {"Ag": 0.43, "Hg": 0.58, "Si": 2.55, "Se": -0.82, "S": -1.06}, "mean_basin_volumes_Å3": {"Ag": 22.0, "Hg": 25.3, "Si": 6.7, "Se": 30.1, "S": 26.3}}, "structure": {"cell": {"a": 8.042, "b": 7.894, "c": 7.048, "beta": 124.17}, "sites": [["Ag", "4b", 0, 0.2235, 0], ["Hg", "2a", 0.4658, 0, 0.4936], ["Si", "2a", 0.9671, 0, 0.4786], ["Se", "2a", 0.3106, 0, 0.7364], ["S", "2a", 0.8572, 0, 0.6923], ["S", "4b", 0.3718, 0.2835, 0.2588]], "relaxed_in": "r²SCAN", "starting_structure": "a calculated one from the Open Quantum Materials Database"}, "ground_state": {"method": "r²SCAN", "program": "our DFT code", "energy_above_hull_meV_per_atom": 29, "magnetic_order": "none"}, "run_times": {"this_property": ["Our DFT code, r²SCAN single point with Bader charges (8 atoms, 200 k-points): 35 s on 4 vCPUs (AMD EPYC)."]}}